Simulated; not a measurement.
{"formula": "C16H12Cl3NO4", "space_group": "P1", "property": "relaxed structure and formation energy", "method": {"name": "r²SCAN+rVV10", "program": "dft", "known_error": "On molecular and organic crystals with hydrogen in our tests, none with a Hubbard U, it put 14 formation energies 0.1 eV per atom below their measured enthalpies, and made volumes 5% too small, on average. Its competing phases and elements may have used any of our builds. Put on one zero, their energies agreed within 0.13 meV per atom in nine of ten, but about one magnetic run in fifty ended in another state."}, "notes": ["The hull is built from a list of measured and predicted phases of these elements, in the same method. Most of those were relaxed by a learned potential and then loosely by DFT, which in a few left the potential's cell as it was.", "The formation energy leaves out zero-point energy, which matters with so much hydrogen.", "The cohesive energy is relative to free atoms, and not to free molecules.", "An organic compound can lie far above the hull and still keep, since its bonds change only over high barriers.", "The groups are judged by their atoms' distances, and leave out bonds to metals.", "A label such as C1 counts that element's sites, in the structure's order.", "The formation energy is relative to graphite, H₂ molecules, O₂ molecules, N₂ molecules and Cl₂ molecules.", "Our list of phases has no other structure of this formula, so none was compared.", "In a crystal of molecules, the gap in r²SCAN+rVV10 was typically 35 to 45% narrower than by G₀W₀ in our tests."], "values": {"formation_energy_eV_per_atom": -0.184, "energy_above_hull_meV_per_atom": 351, "cohesive_energy_eV_per_atom": 4.95, "band_gap_eV": 2.32, "gap_is_direct": false, "least_direct_gap_eV": 2.35, "density_g_per_cm3": 1.61, "volume_Å3_per_atom": 11.13, "magnetic_order": "none", "covalent_groups_of_non_metals_per_formula_unit": {"C16H12Cl3NO4": 1}, "dimensions_of_bonding": 0, "is_polar": true, "nearest_neighbours_Å": {"C–H": 1.08, "C–O": 1.21, "O–N": 1.22, "C–C": 1.38, "C–Cl": 1.74}, "neighbours": {"C1, C6, C7, C8, C12, C16, C17, C19, C20, C24, C25, C26, C28, C29, C31 and C32": "1 H at 1.08 Å and 2 C at 1.38 to 1.40 Å (C–C–C 118 to 121°)", "C2, C10, C18 and C23": "3 C at 1.39 to 1.50 Å", "C3 and C22": "2 O at 1.21 to 1.34 Å (123 to 124° apart) and 1 C at 1.48 Å", "C4 and C15": "2 H at 1.09 Å (109° apart), 1 O at 1.44 Å and 1 C at 1.51 Å (O–C–C 108 to 109°)", "C5, C9, C13 and C21": "1 H at 1.09 Å, 2 C at 1.49 to 1.53 Å (C–C–C 115°) and 1 Cl at 1.81 to 1.83 Å", "C11 and C14": "2 C at 1.39 Å (121 to 122° apart) and 1 Cl at 1.74 Å", "C27 and C30": "2 C at 1.39 Å and 1 N at 1.46 Å", "H1, H2, H3, H4, H5, H6, H7, H8, H9, H10, H11, H12, H13, H14, H15, H16, H17, H18, H19, H20, H21, H22, H23 and H24": "1 C at 1.08 to 1.09 Å", "O1, O2, O7 and O8": "1 N at 1.22 to 1.23 Å", "O3 and O6": "1 C at 1.21 Å", "O4 and O5": "2 C at 1.34 to 1.44 Å (115 to 116° apart)", "N1 and N2": "2 O at 1.22 to 1.23 Å (124° apart) and 1 C at 1.46 Å", "Cl1, Cl2, Cl3, Cl4, Cl5 and Cl6": "1 C at 1.74 to 1.83 Å"}, "lowest_mixture_of_other_formulas": [{"formula": "C", "share_of_atoms": 0.431}, {"formula": "(H3O)Cl", "space_group": "R3m", "share_of_atoms": 0.208, "formation_energy_eV_per_atom": -0.969, "structure_is_from": "the Materials Project"}, {"formula": "NH4Cl", "space_group": "P-43m", "share_of_atoms": 0.167, "formation_energy_eV_per_atom": -0.706, "structure_is_from": "the Materials Project"}, {"formula": "(H3O)Cl·2H2O", "space_group": "Cc", "share_of_atoms": 0.153, "formation_energy_eV_per_atom": -1.036, "structure_is_from": "the Materials Project"}, {"formula": "CO2", "space_group": "Pa-3", "share_of_atoms": 0.042, "formation_energy_eV_per_atom": -1.384, "structure_is_from": "the Materials Project"}], "energy_above_that_mixture_meV_per_atom": 351}, "structure": {"cell": {"a": 6.973, "b": 9.855, "c": 11.918, "alpha": 83.78, "beta": 80.24, "gamma": 86.46}, "sites": [["C", "1a", 0, 0, 0], ["C", "1a", -0.0069, 0.1393, 0.9629], ["C", "1a", 0.0823, 0.1918, 0.8454], ["C", "1a", 0.248, 0.1307, 0.6674], ["C", "1a", 0.2762, 1.0075, 0.6002], ["C", "1a", 0.2808, 0.633, 0.6532], ["C", "1a", 0.2976, 0.5167, 0.5954], ["C", "1a", 0.3181, 0.9141, 0.2415], ["C", "1a", 0.3474, 0.877, 0.6648], ["C", "1a", 0.3663, 0.7527, 0.6014], ["C", "1a", 0.3598, 0.0369, 0.1753], ["C", "1a", 0.3734, 0.7933, 0.1929], ["C", "1a", 0.3742, 0.5636, 0.0333], ["C", "1a", 0.4015, 0.5218, 0.4852], ["C", "1a", 0.4399, 0.4333, 0.9793], ["C", "1a", 0.4528, 0.0408, 0.0627], ["C", "1a", 0.4716, 0.755, 0.491], ["C", "1a", 0.4705, 0.7941, 0.0807], ["C", "1a", 0.4911, 0.6396, 0.4326], ["C", "1a", 0.5089, 0.9186, 0.0159], ["C", "1a", 0.5352, 0.6626, 0.0308], ["C", "1a", 0.612, 0.3618, 0.8073], ["C", "1a", 0.7216, 0.4029, 0.6918], ["C", "1a", 0.7707, 0.5376, 0.6557], ["C", "1a", 0.7704, 0.3005, 0.6181], ["C", "1a", 0.8357, 0.191, 0.1504], ["C", "1a", 0.8512, 0.0523, 0.1859], ["C", "1a", 0.863, 0.5713, 0.5447], ["C", "1a", 0.8591, 0.3333, 0.5063], ["C", "1a", 0.9012, 0.4687, 0.4716], ["C", "1a", 0.9102, 0.2343, 0.038], ["C", "1a", 0.9308, 0.9554, 0.1129], ["H", "1a", 0.0651, 0.9271, 0.9417], ["H", "1a", 0.169, 0.2129, 0.6233], ["H", "1a", 0.2003, 0.6288, 0.7395], ["H", "1a", 0.2298, 0.4246, 0.637], ["H", "1a", 0.2555, 0.8587, 0.7478], ["H", "1a", 0.2412, 0.9127, 0.3286], ["H", "1a", 0.3, 0.5373, 0.1206], ["H", "1a", 0.3147, 0.3763, 0.9709], ["H", "1a", 0.3391, 0.6975, 0.2435], ["H", "1a", 0.375, 0.0327, 0.5202], ["H", "1a", 0.3887, 0.1662, 0.678], ["H", "1a", 0.4825, 0.1368, 0.0112], ["H", "1a", 0.5453, 0.8458, 0.4513], ["H", "1a", 0.5308, 0.37, 0.0323], ["H", "1a", 0.5766, 0.6406, 0.3477], ["H", "1a", 0.5824, 0.9215, 0.9279], ["H", "1a", 0.6125, 0.6819, 0.9436], ["H", "1a", 0.7335, 0.6164, 0.7132], ["H", "1a", 0.7355, 0.1959, 0.6486], ["H", "1a", 0.7732, 0.2624, 0.2108], ["H", "1a", 0.9005, 0.6752, 0.5136], ["H", "1a", 0.8925, 0.2567, 0.4466], ["H", "1a", 0.9078, 0.3421, 0.0078], ["H", "1a", 0.9392, 0.8484, 0.1446], ["O", "1a", -0.0157, 0.421, 0.2834], ["O", "1a", 0.0431, 0.6212, 0.325], ["O", "1a", 0.1046, 0.3117, 0.8135], ["O", "1a", 0.1396, 0.0908, 0.7785], ["O", "1a", 0.5518, 0.4682, 0.8678], ["O", "1a", 0.5771, 0.2444, 0.8428], ["O", "1a", 0.6891, 0.0863, 0.3675], ["O", "1a", 0.836, 0.8894, 0.3404], ["N", "1a", 0.7869, 0.0061, 0.3064], ["N", "1a", 0.9828, 0.5061, 0.3517], ["Cl", "1a", 0.046, 0.9722, 0.5606], ["Cl", "1a", 0.1905, 0.6538, 0.9593], ["Cl", "1a", 0.2893, 0.189, 0.2347], ["Cl", "1a", 0.4209, 0.3779, 0.411], ["Cl", "1a", 0.5867, 0.9112, 0.6967], ["Cl", "1a", 0.7132, 0.5722, 0.1119]], "relaxed_in": "r²SCAN+rVV10", "before_relaxation": {"source": "a measured one from the Crystallography Open Database", "space_group": "P1", "cell": {"a": 7.293, "b": 10.03, "c": 12.207, "alpha": 85.06, "beta": 77.13, "gamma": 87.58}, "sites": [["C", "1a", 0, 0, 0], ["C", "1a", 0.0003, 0.1349, 0.9622], ["C", "1a", 0.083, 0.1841, 0.8459], ["C", "1a", 0.2396, 0.1201, 0.6668], ["C", "1a", 0.2657, 0.9965, 0.6024], ["C", "1a", 0.2736, 0.6288, 0.6518], ["C", "1a", 0.2903, 0.5164, 0.5952], ["C", "1a", 0.3241, 0.9127, 0.2312], ["C", "1a", 0.3357, 0.8711, 0.6622], ["C", "1a", 0.3534, 0.7461, 0.5996], ["C", "1a", 0.365, 0.0324, 0.1693], ["C", "1a", 0.3761, 0.7951, 0.1842], ["C", "1a", 0.3837, 0.5647, 0.0289], ["C", "1a", 0.3928, 0.5173, 0.4887], ["C", "1a", 0.4478, 0.4367, 0.9758], ["C", "1a", 0.4586, 0.0347, 0.0573], ["C", "1a", 0.4603, 0.7458, 0.4911], ["C", "1a", 0.4729, 0.7946, 0.0727], ["C", "1a", 0.4761, 0.6311, 0.4334], ["C", "1a", 0.5155, 0.9142, 0.0117], ["C", "1a", 0.5377, 0.6649, 0.0212], ["C", "1a", 0.6133, 0.365, 0.8021], ["C", "1a", 0.7215, 0.4062, 0.685], ["C", "1a", 0.7616, 0.5382, 0.6492], ["C", "1a", 0.7734, 0.309, 0.6105], ["C", "1a", 0.8449, 0.1902, 0.1491], ["C", "1a", 0.8549, 0.0578, 0.1825], ["C", "1a", 0.8565, 0.5735, 0.5411], ["C", "1a", 0.8641, 0.3423, 0.4999], ["C", "1a", 0.9027, 0.4747, 0.4661], ["C", "1a", 0.9175, 0.2302, 0.0395], ["C", "1a", 0.9327, 0.961, 0.1125], ["H", "1a", 0.0454, 0.9359, 0.9493], ["H", "1a", 0.1674, 0.1879, 0.6318], ["H", "1a", 0.2077, 0.6264, 0.7265], ["H", "1a", 0.2308, 0.4388, 0.6301], ["H", "1a", 0.2481, 0.8536, 0.7352], ["H", "1a", 0.2601, 0.9119, 0.3062], ["H", "1a", 0.328, 0.5425, 0.1088], ["H", "1a", 0.3399, 0.3844, 0.9737], ["H", "1a", 0.3466, 0.7145, 0.227], ["H", "1a", 0.3548, 0.0161, 0.5304], ["H", "1a", 0.361, 0.1564, 0.6664], ["H", "1a", 0.4827, 0.1154, 0.0137], ["H", "1a", 0.522, 0.8228, 0.4565], ["H", "1a", 0.525, 0.3842, 0.0197], ["H", "1a", 0.5419, 0.6316, 0.3588], ["H", "1a", 0.5843, 0.9146, 0.9377], ["H", "1a", 0.5958, 0.6856, 0.9414], ["H", "1a", 0.7237, 0.6042, 0.6992], ["H", "1a", 0.7473, 0.2199, 0.6347], ["H", "1a", 0.7896, 0.2518, 0.2], ["H", "1a", 0.8892, 0.6618, 0.5184], ["H", "1a", 0.8983, 0.2766, 0.4493], ["H", "1a", 0.9132, 0.3204, 0.0149], ["H", "1a", 0.9399, 0.872, 0.1399], ["O", "1a", 0.008, 0.4271, 0.2815], ["O", "1a", 0.0306, 0.6256, 0.3239], ["O", "1a", 0.1003, 0.2982, 0.8123], ["O", "1a", 0.142, 0.0836, 0.7803], ["O", "1a", 0.5544, 0.4685, 0.8637], ["O", "1a", 0.5861, 0.2506, 0.8359], ["O", "1a", 0.688, 0.0906, 0.364], ["O", "1a", 0.8172, 0.8994, 0.3375], ["N", "1a", 0.7801, 0.0147, 0.3045], ["N", "1a", 0.985, 0.5147, 0.3499], ["Cl", "1a", 0.0423, 0.9587, 0.574], ["Cl", "1a", 0.2053, 0.6448, 0.9651], ["Cl", "1a", 0.2951, 0.1835, 0.2281], ["Cl", "1a", 0.418, 0.3726, 0.4156], ["Cl", "1a", 0.562, 0.9097, 0.6885], ["Cl", "1a", 0.7144, 0.5851, 0.0893]]}}, "measured": ["Measured at an unlisted temperature: a = 7.293 Å, b = 10.030 Å, c = 12.207 Å, α = 85.06°, β = 77.13° and γ = 87.58° (Journal of the American Chemical Society, 2011; COD 4106189). The relaxed volume is 7.5% smaller. In the measured cell, the relaxed fractional coordinates put every atom within 0.29 Å of its measured place. One C atom's 2 nearest C in the measured crystal lie at a mean of 1.36 Å, and in the relaxed one the same atoms lie at a mean of 1.39 Å. Either the calculation or the measurement may be at fault, since published coordinates are often much less sure than the cell."], "notes_on_the_results": {"notes": ["DFT reaches this structure both by itself and after a learned potential has taken the relaxation's first steps. No distortion of lower symmetry was looked for, except any that an order of spins or orbitals brings, so the crystal may be unstable against one.", "Its volume ends 8% smaller than in the measured structure from which it began. The calculation leaves out thermal and zero-point expansion.", "The strongest bonds, judged by their lengths, form separate C₁₆H₁₂O₄NCl₃ groups, and the shortest contact between those is H–H at 2.18 Å. Between atoms other than H it is O–O at 2.94 Å.", "No moments survive from a start with parallel spins.", "The band gap is indirect, from the zone-boundary point k = (0.5, 0.5, 0.5) to the zone-boundary point k = (0, 0.5, 0.5). The least direct gap lies at the zone-boundary point k = (0.5, 0.5, 0.5). Here k is in the reciprocal axes of the conventional cell."]}, "run_times": {"relaxation_and_ground_state": ["The learned potential PET-MAD, first guess at the structure, which DFT may not use (72 atoms): 65 s on 4 vCPUs (Intel Xeon).", "r²SCAN+rVV10 single point, 2 runs (72 atoms, 12 k-points, spin-polarised): 27 to 48 s each on 16 vCPUs.", "r²SCAN+rVV10 relaxation, 5 runs (72 atoms): from 31 s (12 k-points, 2 steps) to 1.9 min (60 k-points, 2 steps) on 16 vCPUs, summing to 4.4 min.", "r²SCAN+rVV10 single point with band energies, 2 runs (72 atoms, 12 k-points): 78 s (bands at 44 k-points) and 95 s (bands at 84 k-points) on 16 vCPUs (Intel Xeon).", "Together these used 2.4 vCPU-hours."]}}